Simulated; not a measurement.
{"formula": "BiRhGeO6", "space_group": "P-31c", "property": "Bader charges", "method": {"name": "r²SCAN, with Bader's analysis of the density", "program": "our DFT code", "known_error": "In our tests on over 100 crystals, our DFT code's and VASP's mean charges of an element differed by 0.01 e in the median, and by about 0.3 e at most, in perchlorates, where our DFT code's match a calculation with all the electrons."}, "notes": ["A Bader charge is not an oxidation state: in a salt it's usually smaller, and in an alloy it also counts how the atoms share the space.", "Our own script averages the atoms' charges, and gives any maximum of the density on a bond between two like atoms of a non-metal or metalloid to those atoms.", "Electrons between the atoms, as in an electride, count as an atom's unless the density has a maximum there.", "The values leave out spin–orbit coupling.", "The remaining notes are on the crystal's structure and ground state.", "Without a U, r²SCAN can turn an insulating oxide or halide with moments into a metal.", "The magnetic orders were compared without spin–orbit coupling, which is strong on Rh, and can change which is lowest.", "r²SCAN can give a metal moments that are too large, or that the real one lacks, and can choose the wrong order."], "caution": "The crystal's structure or ground state is in some doubt; see the notes after the results.", "values": {"mean_charges_e": {"Bi": 2.16, "Rh": 1.8, "Ge": 2.52, "O": -1.08}, "mean_basin_volumes_Å3": {"Bi": 17.1, "Rh": 10.3, "Ge": 6.1, "O": 12.6}}, "structure": {"cell": {"a": 5.073, "c": 9.789}, "sites": [["Bi", "2b", 0, 0, 0], ["Rh", "2c", "1/3", "2/3", 0.25], ["Ge", "2d", "2/3", "1/3", 0.25], ["O", "12i", 0.0088, 0.3766, 0.6415]], "relaxed_in": "r²SCAN", "starting_structure": "a calculated one from the Alexandria database"}, "ground_state": {"method": "r²SCAN", "program": "our DFT code", "energy_above_hull_meV_per_atom": 73, "magnetic_order": "antiferromagnetic"}, "notes_on_the_results": {"notes": ["The remaining notes are on the crystal's structure and ground state.", "The Rh ions lie on a symmetry axis and, by a rough count from the net moment, may have their d level partly filled. Uniform strains that split it led to no clearly lower state, but no run started from a Jahn–Teller distortion that alternates from ion to ion. So r²SCAN could have missed a gap that needs such a distortion, or an order of the orbitals or charges."]}, "run_times": {"this_property": ["Our DFT code, r²SCAN single point with Bader charges (18 atoms, 500 k-points, spin-polarised): 45 s on 16 vCPUs (AMD EPYC)."]}}